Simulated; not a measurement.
{"formula": "BaIn2O4", "space_group": "P2_1/c", "property": "point defect", "of": {"defect": "Cl on O's site", "site": ["O", "4e", 0.0914, 0.6948, 0.4463]}, "method": {"name": "r²SCAN supercell at one k-point, searched from several starting structures in PBEsol, relaxed in VASP, given its energies by single points in our DFT code, corrected for its size, and set against HSE06's band edges, with VASP's changes of energy in a larger supercell of 224 atoms", "program": "VASP 6.6.1 for the supercells' structures, with our DFT code for their energies, our DFT code for the band edges and the permittivity, and pydefect 0.10.1 for the correction", "known_error": "Twenty donors' levels were 0.15 eV from measured ones on average, but the seven deeper than 0.1 eV were 0.4 off and the worst 1.4; formation energies were 0.5 eV off for Schottky and Frenkel pairs, nearly all in halides, and a like calculation of neutral oxygen vacancies was 0.8 eV off; those tests had no larger supercell. All those tests but the oxygen vacancies' had VASP's energies for the supercells, and not our DFT code's. The cells weren't relaxed again in our DFT code, which would usually change the energies only slightly."}, "notes": ["Only the nearest neighbours are listed, so longer bonds may be left out. An element's sites are numbered in the order in which the structure lists them. HSE06 often makes so wide a gap too narrow, by a few tenths of an eV or, in the widest, by over 2 eV, so levels may lie further from one edge or both than is given, and one just inside the true gap may be missed. The edges' error also passes into the formation energies of charged states, and of those with a shallow or localised carrier.", "The remaining notes are on the crystal's structure and ground state.", "The gap of an oxide of Zn, Cd, In or tetravalent Sn in r²SCAN is often half the real one."], "caution": "Some of these results are doubtful; see the notes after them.", "structure": {"cell": {"a": 10.424, "b": 5.847, "c": 14.478, "beta": 110.06}, "sites": [["Ba", "4e", 0.0799, 0.2438, 0.4384], ["Ba", "4e", 0.2461, 0.7436, 0.3092], ["In", "4e", 0.0821, 0.2433, 0.1864], ["In", "4e", 0.2729, 0.7496, 0.5701], ["In", "4e", 0.3784, 0.2457, 0.6929], ["In", "4e", 0.4445, 0.2462, 0.4462], ["O", "4e", 0.0089, 0.0175, 0.2677], ["O", "4e", 0.0914, 0.6948, 0.4463], ["O", "4e", 0.1881, 0.0419, 0.6149], ["O", "4e", 0.2155, 0.5069, 0.6543], ["O", "4e", 0.2833, 0.2025, 0.8168], ["O", "4e", 0.367, 0.5755, 0.9803], ["O", "4e", 0.419, 0.0523, 0.065], ["O", "4e", 0.4614, 0.5958, 0.1917]], "relaxed_in": "r²SCAN", "starting_structure": "a calculated one from the Materials Project"}, "values": {"host_band_gap_eV": 2.71, "stable_charges": [1, 0], "further_charges_may_be_stable": true, "transition_levels": [{"charges": "+1/0", "above_valence_band_eV": 2.7, "below_conduction_band_eV": 0.01, "kind": "shallow donor"}], "formation_energy_with_fermi_level_at_valence_band_top_eV": {"+1": -0.68, "0": 2.02}, "formation_energy_with_fermi_level_in_mid_gap_eV": 0.68, "growth_for_these_energies": {"favours_the_defect": "most", "chemical_potentials_from_elements_at_0_K_eV": {"Cl": -3.42, "O": -3.07}, "in_equilibrium_with": ["solid Ba₂In₂O₅ from the Materials Project", "solid InO from Alexandria", "solid Ba₂InO₃Cl from the Materials Project"]}}, "ground_state": {"method": "r²SCAN", "program": "our DFT code", "energy_above_hull_meV_per_atom": 20, "magnetic_order": "none"}, "notes_on_the_results": {"notes": ["Charges from +1 to −1 were calculated, in a supercell of 112 atoms whose images lie 11.7 Å apart. There, at one mean-value k-point, away from Γ, VASP relaxed 39 defect structures with PBEsol, and then, with r²SCAN, the best at each charge that the defect held. A relaxation stops, often at its first step in the second functional, once it is predicted to gain under 4 meV more in the first or 8 meV in the second, and that gain is counted. One that runs out of steps may have up to 50 meV left. The size correction (after Kumagai and Oba) uses a static permittivity of 16 to 33 by axis. Each of three sites of O had its own search through the charges. The numbers here are for the site O2, on which the defect costs least in r²SCAN, to within 0.05 eV, at a charge of +1. Of the eight sites that O has, only three were calculated.", "Aligned by the mean electrostatic potential, HSE06's valence-band top lies 0.72 eV below r²SCAN's, and its conduction-band bottom 0.16 eV above r²SCAN's, whose gap is 1.83 eV with the supercell's settings. Unless it is said below, a deep level stays put while those edges move, so its depth changes by that edge's shift.", "The formation energies and levels are from single points in our DFT code with r²SCAN, at the same k-point, on the structures that VASP relaxed: the perfect cell's and the defect's at a charge of +1. The elements' energies are our DFT code's too, as the chemical potentials are. The structures, the spins, the orbitals that decide which states count, the band masses and the changes in the larger supercell are VASP's. So are r²SCAN's own gap and band edges above. Any other structure's energy is VASP's, plus the two codes' difference at the nearest of those charges.", "With r²SCAN, VASP also relaxed the states that are stable or nearly so in a larger supercell, of 224 atoms whose images lie 14.7 Å apart, and corrected them likewise. That changed their energies by +0.02 eV at +1. The results include those changes, while the structures and any other state's energy are the first cell's. Counting from the valence-band top, the first cell alone gave (+1/0) shallow, under 0.01 eV from the conduction-band bottom by a hydrogen-like model.", "The level (+1/0) is shallow: no deeper state of its electron was found by a search that began in PBEsol, and a hydrogen-like model with a calculated band mass of 0.29 free-electron masses binds it by under 0.01 eV.", "At a charge of +1, it has 2 In at 2.55 Å, 4 Ba at 2.96 to 3.22 Å and 3 O at 3.04 to 3.10 Å, where O had 2 In at 2.15 Å, 4 Ba at 2.64 to 3.21 Å and 3 O at 3.06 Å.", "At a charge of −1 the extra electrons spread widely from each of the search's usual starting structures that settled in PBEsol, whose conduction band lies too low. So four distorted starting structures were relaxed again at a k-point where that band lies 0.71 eV higher. None gave a settled structure with those electrons localised in the gap. A DX centre isn't ruled out.", "The levels on the other sites are only for information, and are from r²SCAN's energies in the first supercell, counted from HSE06's valence-band top. On O8 it costs 0.27 eV more in mid-gap, and has (+1/0) shallow, under 0.01 eV from the conduction-band bottom by a hydrogen-like model. On O4 it costs 1.47 eV more in mid-gap, and has (+1/0) shallow, under 0.01 eV from the conduction-band bottom by a hydrogen-like model.", "Cl₂ and O₂ are taken as no richer than at 1000 K and 1 bar, and all else is at 0 K. With the Fermi level less than 0.68 eV above the valence-band top its energy is below zero, so it would form until it had pushed the Fermi level back. The supercell's shape and volume were held, and the strain around this Cl reaches its images, so the formation energies may be too high or too low.", "The remaining notes are on the crystal's structure and ground state.", "The crystal lies 20 meV per atom above another structure of this formula, one from OQMD in space group P2_1/m."]}, "run_times": {"this_property": ["Our DFT code, r²SCAN single point (56 atoms, 12 k-points): 59 s on 4 vCPUs (Intel Xeon Platinum 8124M).", "Our DFT code, HSE06 single point with band energies (56 atoms, 12 k-points, bands at 7 k-points): 13 min on 32 vCPUs (Intel Xeon).", "Our DFT code, r²SCAN single point with band energies (56 atoms, 30 k-points, bands at 4 k-points): 38 s on 4 vCPUs (Intel Xeon 6975P-C).", "Our DFT code, r²SCAN DFPT Γ-point phonons, permittivity and Born charges with their ground state (56 atoms, 18 k-points, further k-points of its own for the field's response): 10 min on 16 vCPUs (AMD EPYC).", "pydefect, finite-size charge corrections, 39 runs: 2 to 3 s each on 4 vCPUs, summing to 87 s.", "Our DFT code, r²SCAN single point, 2 runs (112 atoms, 1 k-point): 2.2 min (charged cell) and 2.5 min on 4 vCPUs (Intel Xeon).", "Its runs, timed or not, include those on the perfect crystal, and any on an element, but not those behind its hull of competing phases."]}}